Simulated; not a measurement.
{"material": "AlN with Y on 41.7% of the cation sites, stress-free", "series": ["AlN with 20 X on cation sites, in a cell of 48 formula units, stress-free: the element X changes", "AlN with n Y on cation sites, in a cell of 48 formula units, stress-free: the number n changes"], "method": "Plane-wave PAW DFT in our DFT code, with static nuclei, in a neutral periodic cell of 48 formula units, Al28Y20N48. Structures were searched with the learned potential PET-MAD, which also proposed the steps, and relaxed on r²SCAN+rVV10's forces at the k-point (¼, ¼, ¼). Values in r²SCAN, PBEsol and LDA are each relaxed again in that functional, on its own lattice, and HSE06's are single points on the r²SCAN+rVV10 structures. Energies, gaps and charges are taken on four k-points that include Γ, after a search for lower electronic states, which also tries spin in the main method, and in the others if the gap is narrow. A gap is between the last filled and the first empty level there, a defect's included. The smooth cutoff is centred at 570 eV, or 510 eV in HSE06. The cell's size and c/a are free, and it keeps its hexagonal shape. The cations are in one fixed quasi-random arrangement. Coordinations are Hoppe's effective ones, with their weighted bond lengths. The dopants' and vacancies' sites aren't searched again in the reversed state, so it can differ in energy. Uniform reversal is a climbing elastic band on which the columns of atoms along c are held in step. The atoms are otherwise free. A barrier is its top over the starting state. That top wasn't tested for a second unstable direction, so a lower way may lie beside it. The polarisation is half the charge that a reversal moves along c, by Berry phases. Those phases, and the images' and the reversed state's energies, are at (¼, ¼, ¼). The steepest slope is the field along c at which the band's own path would run downhill throughout. Nothing is relaxed in a field, so it only estimates the intrinsic coercive field. Real films switch by nuclei and moving walls, at lower fields. The free path holds no atoms, and its barrier depends on the cell's size. It was searched with PET-MAD, on which its way between the saddles rests. The other methods have only the saddle that is highest in the main one.", "known_errors": ["The checks against measurements give mean differences, for r²SCAN+rVV10 unless another method is named. Our marks were set beforehand. A value's is in brackets, and changes between compositions or stresses have to be within 50% of their size, with 80% going the right way.", "The polarisation, against the remanent one of AlScN, AlBN, AlYN, AlGdN, GaScN and ZnMgO films: 7% off on 15 values (mark 10%); the changes are 37% off; 6 of 6 go the right way. This met our marks.", "The steepest slope of a uniform reversal's energy against its polarisation, in stress-free cells, against alloy films' coercive fields: 4.0 times as large on 9 values (mark 50%). This missed our marks. In clamped AlScN it's 6 times. Films switch by nuclei and moving walls.", "That slope's relative changes, against those of coercive fields: the changes are 39% off; 12 of 14 go the right way. This met our marks.", "Barriers have no measured values. Other dopants weren't checked, nor the effects of vacancies.", "VASP's r²SCAN+rVV10 differs by 1% on 6 barriers (of 228 meV per formula unit on average).", "In undoped crystals, on 24 barriers (of 409 meV per formula unit on average), the differences from the RPA are 3% for r²SCAN+rVV10, 4% for r²SCAN, 8% for PBEsol, 4% for LDA and 2% for HSE06.", "The free path is searched twice, the second time harder, and the lower sound one is kept. ", "Our DFT code warns that the Berry phases' mesh is coarse, but 2×2×4 k-points changed 7 polarisations by 0.2% at most.", "Another quasi-random arrangement of the dopants changed 12 uniform barriers by 4% on average, and 19 meV per formula unit at most."], "starting_state": {"r²SCAN+rVV10": {"a_A": 3.415, "c_A": 5.204, "c_over_a": 1.524, "mean_u": 0.3967, "least_and_most_buckling_of_a_column_A": [0.22, 0.77], "volume_per_cation_site_A3": 26.28, "by_element": {"Al": {"coordination": 3.9, "bond_A": 1.929, "bader_charge_e": 2.48}, "Y": {"coordination": 4.0, "bond_A": 2.233, "bader_charge_e": 1.96}, "N": {"coordination": 3.4, "bond_A": 1.995, "bader_charge_e": -2.26}}}, "gap_eV": {"r²SCAN+rVV10": 2.89, "HSE06": 3.6}}, "uniform_reversal": {"by the layered hexagonal structure": {"motion": "Each buckled layer flattens, and buckles the other way.", "barrier_meV_per_formula_unit": {"r²SCAN+rVV10": 158.2, "r²SCAN": 163.7, "PBEsol": 124.2, "LDA": 125.2, "HSE06": 151.0}, "polarisation_uC_per_cm2": {"r²SCAN+rVV10": 98.3, "r²SCAN": 98.8, "PBEsol": 97.1, "LDA": 98.1}, "steepest_slope_as_a_field_there_and_back_MV_per_cm": {"r²SCAN+rVV10": [15.7, 18.9], "r²SCAN": [16.6, 20.2], "PBEsol": [12.6, 15.5], "LDA": [12.8, 15.8]}, "reversed_state's_energy_meV_per_formula_unit": {"r²SCAN+rVV10": -9.2, "r²SCAN": -8.3, "PBEsol": -8.7, "LDA": -9.8}, "r²SCAN+rVV10": {"anions'_mean_travel_against_the_cations_A": 1.072, "effective_charge_of_an_anion_over_that_travel_e": -3.01, "images": {"charge_switched_uC_per_cm2": [0.0, 3.9, 12.5, 25.1, 43.8, 69.8, 100.0, 129.8, 154.9, 172.9, 185.1, 193.5, 196.7], "energy_meV_per_formula_unit": [0.0, 3.7, 21.1, 53.4, 96.3, 138.9, 157.7, 139.7, 98.6, 53.3, 15.7, -5.2, -9.2], "largest_force_left_eV_per_A": 0.07}}, "top": {"r²SCAN+rVV10": {"a_A": 3.588, "c_A": 4.616, "c_over_a": 1.286, "mean_u": 0.5013, "least_and_most_buckling_of_a_column_A": [-0.02, 0.01], "volume_per_cation_site_A3": 25.74, "by_element": {"Al": {"coordination": 3.9, "bond_A": 1.968, "bader_charge_e": 2.48}, "Y": {"coordination": 4.6, "bond_A": 2.263, "bader_charge_e": 1.97}, "N": {"coordination": 3.7, "bond_A": 2.043, "bader_charge_e": -2.27}}}, "gap_eV": {"r²SCAN+rVV10": 1.73, "HSE06": 2.4}}}}, "lowest_free_path_found": {"search": "PET-MAD relaxed 10 paths, towards 1 reversed state. The one that was kept, by its r²SCAN+rVV10 top, began as the route by the layered hexagonal structure, taken by single columns. It has 19 high summits in PET-MAD, of which r²SCAN+rVV10 refined 1.", "barrier_meV_per_formula_unit": {"r²SCAN+rVV10": 32.9, "r²SCAN": 28.8, "PBEsol": 32.5, "LDA": 34.2, "HSE06": 28.0}, "PET-MAD": {"deepest_well_on_the_way_under_both_polar_states_meV_per_formula_unit": 3}, "r²SCAN+rVV10": {"barrier_eV_per_cell": 1.58, "barrier_over_the_lowest_uniform_one": 0.21, "columns_at_the_top": {"under a fifth of the way": 10, "on their way": 1, "over four fifths of the way": 13}}, "top": {"r²SCAN+rVV10": {"a_A": 3.42, "c_A": 5.249, "c_over_a": 1.535, "mean_u": 0.5021, "least_and_most_buckling_of_a_column_A": [-0.77, 0.77], "volume_per_cation_site_A3": 26.58, "by_element": {"Al": {"coordination": 3.8, "bond_A": 1.921, "bader_charge_e": 2.48}, "Y": {"coordination": 4.1, "bond_A": 2.243, "bader_charge_e": 1.97}, "N": {"coordination": 3.3, "bond_A": 1.987, "bader_charge_e": -2.27}}}, "gap_eV": {"r²SCAN+rVV10": 2.65, "HSE06": 3.37}}}, "changes": {"from": "AlN, stress-free", "the barrier to uniform reversal by the layered hexagonal structure, in meV per formula unit": {"r²SCAN+rVV10": -68.0, "r²SCAN": -71.1, "PBEsol": -70.3, "LDA": -68.9, "HSE06": -72.6, "methods_agree_on_the_sign": "yes"}, "the barrier on the lowest free path found, in meV per formula unit": {"r²SCAN+rVV10": -62.1, "r²SCAN": -62.6, "PBEsol": -60.0, "LDA": -61.8, "HSE06": -64.0, "methods_agree_on_the_sign": "yes"}, "the polarisation that reverses by the layered hexagonal structure, in μC/cm²": {"r²SCAN+rVV10": -36.7, "r²SCAN": -35.9, "PBEsol": -36.7, "LDA": -37.9, "methods_agree_on_the_sign": "yes"}}, "r²SCAN+rVV10_structure_at_the_top_by_the_layered_hexagonal_structure": {"cell_A": [[10.765, 0.0, 0.0], [0.0, 12.43, 0.0], [0.0, 0.0, 9.232]], "fractional_positions": {"Al": "0.0004 0.0133 0.9611; 0.1586 0.2429 0.9590; 0.9939 0.0051 0.4820; 0.1573 0.2493 0.4873; 0.9965 0.1686 0.7126; 0.1483 0.4075 0.7160; 0.9889 0.6683 0.2263; 0.1105 0.9113 0.2294; 0.9873 0.4965 0.4883; 0.9833 0.6647 0.7173; 0.1612 0.9287 0.7184; 0.3483 0.1831 0.2306; 0.5021 0.4169 0.2319; 0.5108 0.2542 0.4771; 0.5041 0.7472 0.9581; 0.5253 0.9218 0.2250; 0.5047 0.9110 0.7265; 0.8366 0.2491 0.9517; 0.6816 0.9966 0.5001; 0.8372 0.2482 0.4933; 0.6822 0.1639 0.7128; 0.8330 0.4124 0.7128; 0.6674 0.4982 0.9591; 0.8341 0.9031 0.2508; 0.6777 0.4980 0.4884; 0.8335 0.7406 0.4905; 0.6746 0.6627 0.7206; 0.8478 0.9162 0.7024", "Y": "0.0043 0.1567 0.2276; 0.1558 0.4049 0.2292; 0.9881 0.4924 0.9584; 0.1489 0.7699 0.9706; 0.1409 0.7596 0.4743; 0.3389 0.0006 0.9925; 0.5142 0.2504 0.9808; 0.3417 0.0086 0.4536; 0.3324 0.1699 0.7193; 0.5140 0.4156 0.7186; 0.3302 0.4917 0.9726; 0.3288 0.6760 0.2205; 0.3278 0.4873 0.4749; 0.5138 0.7563 0.4841; 0.3241 0.6734 0.7245; 0.6883 0.9949 0.9574; 0.6682 0.1527 0.2422; 0.8222 0.4145 0.2311; 0.8273 0.7555 0.9607; 0.6658 0.6649 0.2223", "N": "0.9679 0.9879 0.2386; 0.1871 0.2324 0.2395; 0.9945 0.1649 0.4888; 0.1360 0.4051 0.4812; 0.0092 0.0058 0.7082; 0.1453 0.2529 0.7096; 0.9980 0.1688 0.9537; 0.1549 0.3915 0.9648; 0.9918 0.5214 0.2369; 0.1311 0.7566 0.2231; 0.9777 0.6514 0.5055; 0.1492 0.9390 0.4303; 0.9930 0.4918 0.7135; 0.1408 0.7775 0.7213; 0.9933 0.6641 0.9431; 0.1465 0.9460 0.0187; 0.4108 0.0344 0.2229; 0.4973 0.2648 0.2397; 0.3391 0.1929 0.4755; 0.5238 0.4120 0.4759; 0.3247 0.9823 0.7242; 0.5273 0.2383 0.7151; 0.3188 0.1809 0.9765; 0.5175 0.4252 0.9751; 0.3433 0.4901 0.2263; 0.4994 0.7751 0.2153; 0.3249 0.6714 0.4745; 0.5251 0.9308 0.5113; 0.3081 0.4863 0.7228; 0.5181 0.7456 0.7261; 0.3397 0.6803 0.9717; 0.5124 0.8984 0.9408; 0.6836 0.9704 0.2443; 0.8356 0.2452 0.2319; 0.6779 0.1629 0.4890; 0.8307 0.4108 0.4897; 0.6943 0.0046 0.7133; 0.8378 0.2500 0.7134; 0.6942 0.1687 0.9633; 0.8099 0.4027 0.9563; 0.6463 0.4940 0.2311; 0.8479 0.7532 0.2424; 0.6853 0.6540 0.4839; 0.8428 0.9095 0.4961; 0.6909 0.5084 0.7183; 0.8271 0.7514 0.7123; 0.6509 0.6530 0.9603; 0.8695 0.9229 0.9605"}}, "run_times": ["one route's r²SCAN+rVV10 relaxations and elastic bands in our DFT code, with starts and steps from PET-MAD (96 atoms): 957 s on 4 vCPUs (AMD EPYC).", "a search for paths with PET-MAD, and its r²SCAN+rVV10 saddles in our DFT code, 2 runs (96 atoms): 1,996 to 4,608 s each on 16 vCPUs (AMD EPYC).", "r²SCAN+rVV10 single points in our DFT code, with a search for lower electronic states and Bader charges (96 atoms): 627 s on 16 vCPUs (AMD EPYC).", "the phases, bands and saddle relaxed again in r²SCAN, in our DFT code, with steps from PET-MAD (96 atoms): 1,127 s on 8 vCPUs (AMD EPYC).", "r²SCAN single points in our DFT code, with a search for lower electronic states (96 atoms): 155 s on 16 vCPUs (AMD EPYC).", "the phases, bands and saddle relaxed again in PBEsol, in our DFT code, with steps from PET-MAD (96 atoms): 685 s on 8 vCPUs (AMD EPYC).", "PBEsol single points in our DFT code, with a search for lower electronic states (96 atoms): 69 s on 16 vCPUs (AMD EPYC).", "the phases, bands and saddle relaxed again in LDA, in our DFT code, with steps from PET-MAD (96 atoms): 617 s on 8 vCPUs (AMD EPYC).", "LDA single points in our DFT code, with a search for lower electronic states (96 atoms): 57 s on 16 vCPUs (AMD EPYC).", "HSE06 single points in our DFT code, with a search for lower electronic states (96 atoms): 45 s on one H200.", "r²SCAN+rVV10 single points in our DFT code, with a search for lower electronic states and Berry phases (96 atoms): 378 s on 8 vCPUs (AMD EPYC).", "r²SCAN single points in our DFT code, with a search for lower electronic states and Berry phases (96 atoms): 587 s on 16 vCPUs (Intel Xeon).", "PBEsol single points in our DFT code, with a search for lower electronic states and Berry phases (96 atoms): 93 s on 16 vCPUs (AMD EPYC).", "LDA single points in our DFT code, with a search for lower electronic states and Berry phases (96 atoms): 96 s on 16 vCPUs (AMD EPYC)."]}